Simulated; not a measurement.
{"formula": "CaPdSb2", "space_group": "Cmcm", "property": "electric field gradients and quadrupole couplings", "method": {"name": "r²SCAN+rVV10", "program": "our DFT code", "known_error": "In our tests on 74 crystals, 83 quadrupole couplings of various elements lay typically 10% from the measured ones, and within 25% four times in five, though small ones can be far off."}, "notes": ["The gradients are for atoms at rest. Vzz is the tensor's principal value of largest size. A coupling is the size of eQVzz/h, for the isotope's tabulated quadrupole moment Q (Stone, IAEA, INDC(NDS)-0833, 2021). A site's number counts its element's sites in the structure's order.", "Spin–orbit coupling is left out, which can move the gradients at and beside Sb. In our tests it moved some heavy elements' by next to nothing, and Bi's in Bi₂Se₃ by over half.", "The gradient at Pd is what is left of large parts that cancel. In our repeats of gradients over 0.3 × 10²¹ V/m² that passed our other checks, our DFT code's and VASP's sizes differed by over a quarter at 3 of 36 sites of Pd and 12 of 55 of Pt."], "caution": "Some of these results are doubtful; see the notes after them.", "values": {"sites": {"Ca": {"Vzz_1e21_V_per_m2": -0.46, "asymmetry": 0.83, "isotope": "43Ca", "quadrupole_coupling_size_MHz": 0.452, "highest_NQR_line_MHz": 0.09}, "Pd": {"Vzz_1e21_V_per_m2": 4.05, "asymmetry": 0.21, "isotope": "105Pd", "quadrupole_coupling_size_MHz": 64.7, "highest_NQR_line_MHz": 19.2}, "Sb1": {"Vzz_1e21_V_per_m2": 29.5, "asymmetry": 0.18, "Vzz_axis": "along c", "isotope": "121Sb", "quadrupole_coupling_size_MHz": 387, "highest_NQR_line_MHz": 116}, "Sb2": {"Vzz_1e21_V_per_m2": -21.4, "asymmetry": 0.7, "Vzz_axis": "along b", "isotope": "121Sb", "quadrupole_coupling_size_MHz": 281, "highest_NQR_line_MHz": 78.0}}}, "structure": {"cell": {"a": 4.337, "b": 18.544, "c": 4.992}, "sites": [["Ca", "4c", 0, 0.1035, 0.25], ["Pd", "4c", 0, 0.3236, 0.25], ["Sb", "4c", 0, 0.4631, 0.25], ["Sb", "4c", 0, 0.7399, 0.25]], "relaxed_in": "r²SCAN+rVV10", "starting_structure": "a guess, made by putting other elements into another crystal's structure, and relaxing or resizing it with learned potentials"}, "ground_state": {"method": "r²SCAN+rVV10", "program": "our DFT code", "energy_above_hull_meV_per_atom": 98, "magnetic_order": "none"}, "notes_on_the_results": {"notes": ["By Löwdin's projections, Sb1's p orbital along the axis of Vzz holds 0.96 electrons, and the two across it 1.34 each on average; Sb2's p orbital along the axis of Vzz holds 1.35 electrons, and the two across it 1.07 each on average. These counts move charge from anions to cations, so they compare only between sites with like neighbours, and to about 0.03 electron. In our tests such counts followed large changes of a gradient, but not always those of about 10%.", "At Ca and Pd, a coarser mesh of k-points may change the gradient by up to a quarter, or by 0.04 × 10²¹ V/m² where it is small.", "Where the asymmetry is near 1, Vzz's sign and axis say little.", "The remaining notes are on the crystal's structure and ground state.", "Another structure of this formula, one from Alexandria in space group P4/nmm, lies 58 meV per atom below the crystal."]}, "run_times": {"this_property": ["Our DFT code, r²SCAN+rVV10 single point with electric field gradients, 2 runs (8 atoms): 16 s (1,080 k-points) and 27 s (2,160 k-points) on 16 vCPUs.", "Our DFT code, r²SCAN+rVV10 single point (8 atoms, 450 k-points): 17 s on 16 vCPUs (Intel Xeon).", "Together these used 16 vCPU-minutes."]}}